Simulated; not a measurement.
{"formula": "Ba2Mn2Sb2O", "space_group": "P6_3/mmc", "property": "relaxed structure and formation energy", "method": {"name": "r²SCAN+rVV10", "program": "dft", "known_error": "On compounds with a large volume per atom in our tests, it missed measured formation enthalpies by 0.06 eV per atom and volumes by 1.7% on average. Its competing phases and elements may have used any of our builds. Put on one zero, their energies agreed within 0.13 meV per atom in nine of ten, but about one magnetic run in fifty ended in another state."}, "notes": ["A learned potential took the relaxation's first steps, and DFT finished it. No distortion of lower symmetry was looked for, except any that an order of spins or orbitals brings, so the crystal may be unstable against one.", "The values with spin–orbit coupling rest on a further run, with no atom moved and the spins started along c. All the others leave it out.", "The hull is built from a list of measured and predicted phases of these elements, in the same method. Most of those were relaxed by a learned potential and then loosely by DFT, which in a few left the potential's cell as it was.", "In our tests the cohesive energies of 22 transition metals missed by 0.4 eV per atom on average, and a compound carries its elements' errors in proportion.", "A label such as Ba1 counts that element's sites, in the structure's order.", "Our list of phases has no other structure of this formula, so none was compared.", "A non-collinear magnetic order, of which none was calculated, may be lower.", "Its gap is called direct or indirect in the zone of the magnetic cell, which is twice as large as the crystal's primitive cell and folds its bands.", "Without a U, the gap in r²SCAN+rVV10 of a compound with moments on an open d shell can be several times too narrow.", "r²SCAN+rVV10 can choose the wrong magnetic order, or give one to a crystal that really has none."], "caution": "Some of these results are doubtful; see the notes after them.", "structure": {"cell": {"a": 4.703, "c": 19.81}, "sites": [["Ba", "2a", 0, 0, 0], ["Ba", "2b", 0, 0, 0.25], ["Mn", "4f", "1/3", "2/3", 0.1506], ["Sb", "4f", "1/3", "2/3", 0.6147], ["O", "2c", "1/3", "2/3", 0.25]], "relaxed_in": "r²SCAN+rVV10", "before_relaxation": {"source": "a measured one from the Crystallography Open Database", "space_group": "P6_3/mmc", "cell": {"a": 4.71, "c": 20.04}, "sites": [["Ba", "2a", 0, 0, 0], ["Ba", "2b", 0, 0, 0.25], ["Mn", "4f", "1/3", "2/3", 0.1495], ["Sb", "4f", "1/3", "2/3", 0.6127], ["O", "2c", "1/3", "2/3", 0.25]]}}, "values": {"formation_energy_eV_per_atom": -1.397, "energy_above_hull_meV_per_atom": 0, "cohesive_energy_eV_per_atom": 4.23, "band_gap_eV": 0.93, "gap_is_direct": false, "least_direct_gap_eV": 1.34, "density_g_per_cm3": 5.64, "volume_Å3_per_atom": 27.1, "magnetic_order": "antiferromagnetic", "kind_of_order_is_decided_in_this_method": true, "net_moment_μB_per_formula_unit": 0.0, "formation_energy_with_spin_orbit_eV_per_atom": -1.398, "band_gap_with_spin_orbit_eV": 0.89, "dimensions_of_bonding": 3, "is_polar": false, "nearest_neighbours_Å": {"Mn–O": 1.97, "Ba–O": 2.72, "Mn–Sb": 2.81, "Ba–Sb": 3.54}, "neighbours": {"Ba1": "6 Sb at 3.54 Å and 6 Mn at 4.03 Å", "Ba2": "3 O at 2.72 Å [BaO₃ trigonal plane]", "Mn": "1 O at 1.97 Å, 3 Sb at 2.81 Å, 6 Ba (3 at 3.35 and 3 at 4.03 Å) and 1 Mn at 3.94 Å", "Sb": "3 Mn at 2.81 Å and 3 Ba at 3.54 Å [3 more Ba at 3.82 Å]", "O": "2 Mn at 1.97 Å (180° apart) and 3 Ba at 2.72 Å [OMn₂Ba₃ trigonal bipyramid]"}, "lowest_mixture_of_other_formulas": [{"formula": "Ba2Mn3Sb2O2", "space_group": "I4/mmm", "share_of_atoms": 0.643, "formation_energy_eV_per_atom": -1.522, "structure_is_from": "the Materials Project"}, {"formula": "Ba2MnSb2", "space_group": "Ibam", "share_of_atoms": 0.357, "formation_energy_eV_per_atom": -1.069, "structure_is_from": "our own calculations"}], "energy_above_that_mixture_meV_per_atom": -37}, "measured": ["Measured at an unlisted temperature: a = 4.710 Å and c = 20.040 Å (Zeitschrift für Naturforschung B 36, 27, 1981; COD 7221468). The relaxed volume is 1.4% smaller. In the measured cell, the relaxed fractional coordinates put every atom within 0.04 Å of its measured place.", "Measured: band gap 0.59 eV (single crystal, transport gap).", "Measured: band gap 0.61 eV (single crystal, transport gap).", "Measured: volume 27.50 Å³/atom (diffraction)."], "notes_on_the_results": {"notes": ["Through its 3 O, Ba2 shares corners with 6 Ba (Ba–O–Ba 120°). That count leaves out Mn and Sb.", "The formation energy is relative to bcc Ba, antiferromagnetic δ-Mn (lower in r²SCAN+rVV10 than its usual form), rhombohedral Sb and O₂ molecules.", "The relaxed crystal is itself among the listed phases, one from the Materials Project, and the Materials Project or the COD lists a sample in its space group.", "In its magnetic order, a distortion strains the crystal by up to 0.4% and shifts atoms by up to 0.02 Å, which is averaged out in the structure that is given."]}, "run_times": {"relaxation_and_ground_state": ["r²SCAN+rVV10 single point (14 atoms, 50 k-points, spin-polarised): 15 s on 4 vCPUs (AMD EPYC).", "r²SCAN+rVV10 single point, 13 runs (spin-polarised): from 10 s (14 atoms, 162 k-points, light settings) to 37 s (28 atoms, 100 k-points, light settings) on 16 vCPUs (AMD EPYC), summing to 4.2 min.", "r²SCAN+rVV10 relaxation, 2 runs (spin-polarised): 22 s (14 atoms, 128 k-points, 6 steps) and 27 s (28 atoms, 24 k-points, 5 steps) on 16 vCPUs (AMD EPYC).", "r²SCAN+rVV10 single point with band energies, 5 runs (28 atoms, spin-polarised): from 23 s (48 k-points, bands at 5 k-points) to 44 s (48 k-points, bands at 32 k-points) on 16 vCPUs (AMD EPYC), summing to 2.6 min.", "r²SCAN+rVV10+SOC single point with band energies (28 atoms, 15 k-points, bands at 13 k-points): 7.2 min on 16 vCPUs (AMD EPYC).", "Together these used 4.0 vCPU-hours."]}}